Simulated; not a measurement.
{"formula": "Ca2Rh4Sn3Ge", "space_group": "P-4m2", "property": "plasma frequency and Fermi velocity", "method": {"name": "r²SCAN", "program": "The DFT code and BoltzTraP2 26.3.1", "known_error": "In our tests on 28 metals, its plasma frequencies missed the measured ones by 13% in the median and were mostly too high, most of all in the magnets Fe and FeSn, at 1.7 and 2.6 times the measured."}, "notes": ["BoltzTraP2 interpolated the bands from 105 irreducible k-points. The sums over the Fermi surface are at 300 K, without spin–orbit coupling. The plasma frequency is Drude's, unscreened. All electrons are taken to have one mean free path λ, which isn't calculated. Correlations that make electrons heavier are left out."], "values": {"plasma_frequency_eV": 3.78, "rms_fermi_velocity_1e5_m_per_s": 4.94, "resistivity_times_mean_free_path_1e-16_ohm_m2": 18.1, "lowest_plasma_frequency_eV": 2.38, "highest_plasma_frequency_eV": 4.31, "resistivity_times_mean_free_path_along_best_axis_1e-16_ohm_m2": 14.2, "resistivity_times_mean_free_path_along_worst_axis_1e-16_ohm_m2": 41.5}, "structure": {"cell": {"a": 4.399, "c": 10.611}, "sites": [["Ca", "2g", 0, 0.5, 0.2511], ["Rh", "1a", 0, 0, 0], ["Rh", "1b", 0.5, 0.5, 0], ["Rh", "2g", 0, 0.5, 0.6238], ["Sn", "1c", 0.5, 0.5, 0.5], ["Sn", "2g", 0, 0.5, 0.8687], ["Ge", "1d", 0, 0, 0.5]], "relaxed_in": "r²SCAN", "starting_structure": "a calculated one from the Alexandria database"}, "ground_state": {"method": "r²SCAN", "program": "dft", "energy_above_hull_meV_per_atom": 58, "magnetic_order": "none"}, "notes_on_the_results": {"notes": ["The plasma frequency is 4.31 eV in the ab plane and 2.38 along c, with a root mean square of 3.78. On their own k-mesh, these sums have 0.46 states per eV and atom at the Fermi level.", "The resistivity times λ is 14.2 × 10⁻¹⁶ Ω m² in the ab plane and 41.5 along c, with a harmonic mean of 18.1."]}, "run_times": {"this_property": ["r²SCAN single point with band energies (10 atoms, 256 k-points, bands at 50 k-points): 27 s on 4 vCPUs (AMD EPYC).", "r²SCAN single point with band energies, 2 runs (10 atoms, 256 k-points): 14 s (bands at 105 k-points) and 34 s (bands at 320 k-points) on 16 vCPUs (AMD EPYC).", "BoltzTraP2, band interpolation and Boltzmann transport, 2 runs (10 atoms, 9 bands): 3 s (50 irreducible k-points) and 4 s (105 irreducible k-points) on 4 vCPUs (AMD EPYC).", "Together these used 15 vCPU-minutes."]}}